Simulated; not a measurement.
{"material": "TiAl₂ on InGaAs₂(001)", "family": "metallic compounds on III–V and II–VI semiconductors", "design": {"semiconductor": "InGaAs2", "face": "(001)", "contact": "TiAl2"}, "name": "TiAl₂ on InGaAs₂(001)", "semiconductor": "InGaAs2", "semiconductor_face": "(001)", "contact": "TiAl2", "contact_structure": "relaxed from COD 1528043", "contact_space_group": "Cmmm", "spin": "none, so any magnetic order is left out", "terminating_element": null, "segregated_element": null, "method": "Periodic cells of alternating semiconductor and contact, each with two interfaces and its own orientation of the contact, which takes the strain. The learned potential PET-MAD chose each cell's endings and arrangement. Our DFT code then relaxed all but the semiconductor's middle in r²SCAN (PAW, 480 eV). A barrier joins r²SCAN's Fermi level to the bulk's HSE06 band edges through the electrostatic potential in that middle, with spin–orbit coupling in the valence edge. It and the interface energy are means of the cell's two interfaces. The interface energy is against the bulk semiconductor and the strained contact, whose strain energy is the learned potential's, at the chemical potentials given, which are in the middle of any range that is left free, and against the pure element for any added atoms. That with no reservoir has each cell at the potentials that favour it least, of those that the two crystals allow with the difference between the two mixed elements held as given. A relaxation has settled once its forces are under 0.12 eV/Å and the next step promises under 0.03 eV, or once they are under 0.35 eV/Å and two steps have gained under 0.03 eV.", "check_against_measurements": {"summary": "This method failed its comparison with measurements on such contacts. Against 47 published barriers of cleanly laid contacts on III–V crystals, nearly all pure metals and two on an antimony-covered face, it was 0.30 eV off (root mean square), and 0.19 eV too low on average. The difference between two contacts on one crystal was 0.22 eV off, which is worse than the 0.17 eV of predicting none, though the difference between two semiconductors under one metal did beat that. These compounds, the ordered alloys and interface energies are unchecked. So these values are this method's, and aren't known to be a real contact's.", "properties": {}}, "notes": ["arsenic's chemical potential is against its layers as r²SCAN relaxed them, which lie much further apart than in grey arsenic", "every interface is clean and at 0 K; the search lets the outer 3 to 4 Å of each crystal mix, which for a reactive metal can take up most or all of the contact, as that may be only 11 Å thick", "the search is short and can miss the lowest arrangement, and the barriers have no image lowering or band bending", "the k-mesh is shifted to leave out the zone's centre, so states at a band's very edge aren't sampled; a negative barrier means that the Fermi level lies in the band, and its size is rough", "VASP supplied the band edges' small steps from the k-mesh to the true extrema, and the spin–orbit shift", "the two mixed elements' chemical potentials differ as the energies of formation of InAs and GaAs do, or as nearly as the contact allows", "InGaAs₂ is an ordered crystal, which stands for the alloy with equal parts"], "caution": "Some of these results are doubtful; see the notes after them.", "electron_barrier_eV": -0.24, "hole_barrier_eV": 0.76, "hse06_band_gap_eV": 0.52, "interface_energy_J_per_m2": 0.74, "interface_energy_with_no_reservoir_J_per_m2": 1.31, "values_are": "means over the cells", "cells_without_a_result": 0, "barrier_standard_error_eV": 0.11, "barrier_standard_error_is": "from these cells' scatter", "chemical_potentials_against_the_elements_eV": {"In": -0.36, "Ga": -0.49, "As": -0.36, "Ti": -0.71, "Al": -0.36}, "cells": [{"contact_face": "(130)", "contact_strains_percent": [4.1, -1.3], "area_angstrom2": 69.0, "formula": "Al35As32Ga13In16Ti21", "electron_barrier_eV": -0.13, "hole_barrier_eV": 0.65, "interface_energy_J_per_m2": 0.66, "rough_electron_barriers_at_the_semiconductors_upper_and_lower_faces_from_the_field_in_its_middle_eV": [-0.06, -0.19], "k_mesh": [4, 4, 1], "largest_force_eV_per_angstrom": 0.061, "relaxation_settled": true, "thickest_mixed_layer_angstrom": 0.4, "contact_atoms": 56, "contact_atoms_over_3.6_angstrom_from_the_semiconductors": 31, "structure_from_the_learned_potential": {"lattice_angstrom": [[8.308, 0.0, 0.0], [0.0, 8.308, 0.0], [4.03, 2.821, 35.006]], "species": ["Al", "Al", "Ti", "Ti", "Ti", "Ti", "Al", "Al", "Al", "Al", "Al", "Al", "Ti", "Ti", "Al", "Al", "Ti", "Ti", "As", "As", "As", "As", "Ti", "In", "In", "In", "In", "As", "As", "As", "As", "Ga", "Ga", "Ga", "Ga", "As", "As", "As", "As", "In", "In", "In", "In", "As", "As", "As", "As", "Ga", "Ga", "Ga", "Ga", "As", "As", "As", "As", "In", "In", "In", "In", "As", "As", "As", "As", "Ga", "Ga", "Ga", "Ga", "As", "As", "As", "As", "In", "In", "In", "In", "Al", "Ga", "As", "As", "As", "As", "Ti", "Ti", "Ti", "Ti", "Al", "Al", "Al", "Al", "Al", "Al", "Al", "Al", "Ti", "Ti", "Al", "Al", "Ti", "Ti", "Al", "Al", "Al", "Al", "Al", "Al", "Ti", "Ti", "Al", "Al", "Ti", "Ti", "Al", "Al", "Al", "Al", "Al", "Al"], "cartesian_positions_angstrom": [[6.366, 5.051, -16.013], [2.192, 5.052, -16.011], [2.217, 2.35, -16.04], [6.346, 2.35, -16.038], [6.344, 7.74, -15.923], [2.209, 7.742, -15.921], [0.129, 0.867, -14.697], [4.282, 0.891, -14.665], [0.129, 3.555, -14.649], [4.281, 3.59, -14.609], [4.272, 6.413, -14.572], [0.12, 6.398, -14.562], [6.355, 5.001, -13.308], [2.195, 5.001, -13.304], [6.324, 7.651, -13.13], [2.189, 7.65, -13.126], [6.392, 2.104, -13.073], [2.192, 2.104, -13.058], [0.129, 3.753, -12.094], [4.294, 3.839, -12.061], [0.1, 0.485, -12.028], [4.271, 0.536, -12.014], [0.1, 6.262, -11.639], [5.928, 6.053, -10.472], [2.544, 6.038, -10.455], [2.008, 2.05, -10.243], [6.146, 2.052, -10.251], [0.052, 6.214, -8.96], [8.25, 2.072, -8.627], [4.101, 2.118, -8.601], [4.227, 6.254, -8.539], [0.002, -0.053, -7.38], [8.315, 4.196, -7.376], [4.157, 0.086, -7.223], [4.162, 4.135, -7.206], [6.266, 8.291, -5.936], [6.272, 4.172, -5.928], [2.049, -0.02, -5.938], [2.049, 4.174, -5.931], [6.231, 6.231, -4.323], [6.231, 2.077, -4.323], [2.077, 6.231, -4.323], [2.077, 2.077, -4.323], [0.0, 6.231, -2.726], [8.308, 2.077, -2.726], [4.154, 6.231, -2.726], [4.154, 2.077, -2.726], [0.0, 0.0, -1.363], [8.308, 4.154, -1.363], [4.154, 0.0, -1.363], [4.154, 4.154, -1.363], [6.231, 8.308, 0.0], [6.231, 4.154, 0.0], [2.077, 0.0, 0.0], [2.077, 4.154, 0.0], [6.231, 6.231, 1.597], [6.231, 2.077, 1.597], [2.077, 6.231, 1.597], [2.077, 2.077, 1.597], [0.0, 6.231, 3.195], [8.308, 2.077, 3.195], [4.154, 6.231, 3.195], [4.154, 2.077, 3.195], [0.0, 0.0, 4.557], [8.308, 4.154, 4.557], [4.154, 0.0, 4.557], [4.154, 4.154, 4.557], [6.229, 8.311, 5.922], [6.228, 4.154, 5.94], [2.079, 0.003, 5.923], [2.082, 4.155, 5.94], [6.217, 6.242, 7.527], [2.089, 6.242, 7.527], [6.238, 2.071, 7.558], [2.064, 2.072, 7.558], [8.305, 6.713, 9.286], [4.15, 6.717, 9.287], [8.304, 0.992, 9.292], [4.149, 1.04, 9.3], [8.306, 4.056, 9.555], [4.152, 4.002, 9.56], [2.085, 5.41, 10.588], [6.216, 5.409, 10.589], [2.038, 2.444, 10.573], [6.26, 2.443, 10.573], [2.07, 8.026, 10.628], [6.233, 8.025, 10.628], [4.149, 1.14, 12.048], [4.151, 3.938, 12.073], [8.305, 3.944, 12.074], [8.304, 1.128, 12.063], [8.305, 6.629, 12.094], [4.15, 6.632, 12.101], [2.078, 8.117, 13.337], [6.226, 8.117, 13.336], [2.08, 2.494, 13.388], [6.228, 2.494, 13.388], [6.229, 5.19, 13.513], [2.074, 5.19, 13.513], [4.152, 6.65, 14.79], [8.306, 6.651, 14.787], [4.152, 3.834, 14.839], [8.306, 3.834, 14.841], [4.152, 1.025, 14.861], [8.306, 1.024, 14.865], [2.076, 2.482, 16.127], [6.231, 2.482, 16.127], [2.077, 5.177, 16.231], [6.234, 5.177, 16.23], [2.075, 7.879, 16.289], [6.229, 7.879, 16.29], [4.153, 1.031, 17.565], [8.306, 1.03, 17.572], [4.153, 6.514, 17.587], [8.307, 6.519, 17.592], [4.155, 3.714, 17.642], [8.309, 3.713, 17.647]]}, "structure_relaxed_in_r2scan": {"lattice_angstrom": [[8.308, 0.0, 0.0], [0.0, 8.308, 0.0], [4.052, 2.818, 35.008]], "species": ["Al", "Al", "Ti", "Ti", "Ti", "Ti", "Al", "Al", "Al", "Al", "Al", "Al", "Ti", "Ti", "Al", "Al", "Ti", "Ti", "As", "As", "As", "As", "Ti", "In", "In", "In", "In", "As", "As", "As", "As", "Ga", "Ga", "Ga", "Ga", "As", "As", "As", "As", "In", "In", "In", "In", "As", "As", "As", "As", "Ga", "Ga", "Ga", "Ga", "As", "As", "As", "As", "In", "In", "In", "In", "As", "As", "As", "As", "Ga", "Ga", "Ga", "Ga", "As", "As", "As", "As", "In", "In", "In", "In", "Al", "Ga", "As", "As", "As", "As", "Ti", "Ti", "Ti", "Ti", "Al", "Al", "Al", "Al", "Al", "Al", "Al", "Al", "Ti", "Ti", "Al", "Al", "Ti", "Ti", "Al", "Al", "Al", "Al", "Al", "Al", "Ti", "Ti", "Al", "Al", "Ti", "Ti", "Al", "Al", "Al", "Al", "Al", "Al"], "cartesian_positions_angstrom": [[6.34, 5.06, -16.02], [2.169, 5.06, -16.016], [2.19, 2.368, -16.064], [6.32, 2.368, -16.064], [6.329, 7.756, -15.946], [2.177, 7.755, -15.943], [0.102, 0.886, -14.705], [4.255, 0.909, -14.666], [0.101, 3.569, -14.648], [4.254, 3.609, -14.592], [4.249, 6.441, -14.586], [0.097, 6.408, -14.565], [6.32, 5.048, -13.315], [2.178, 5.045, -13.307], [6.333, 7.696, -13.198], [2.148, 7.695, -13.192], [6.364, 2.125, -13.087], [2.149, 2.123, -13.08], [0.093, 3.79, -12.133], [4.26, 3.874, -12.06], [0.084, 0.497, -11.995], [4.247, 0.46, -12.015], [0.074, 6.306, -11.723], [5.938, 6.14, -10.511], [2.487, 6.131, -10.489], [2.075, 2.084, -10.261], [6.205, 2.083, -10.27], [0.044, 6.183, -8.92], [8.297, 2.061, -8.62], [4.149, 2.081, -8.59], [4.212, 6.219, -8.576], [0.014, -0.087, -7.393], [8.321, 4.188, -7.37], [4.169, 0.038, -7.225], [4.169, 4.112, -7.21], [6.278, 8.288, -5.933], [6.276, 4.168, -5.921], [2.056, -0.021, -5.935], [2.056, 4.169, -5.923], [6.231, 6.231, -4.323], [6.231, 2.077, -4.323], [2.077, 6.231, -4.323], [2.077, 2.077, -4.323], [0.0, 6.231, -2.726], [8.308, 2.077, -2.726], [4.154, 6.231, -2.726], [4.154, 2.077, -2.726], [0.0, 0.0, -1.363], [8.308, 4.154, -1.363], [4.154, 0.0, -1.363], [4.154, 4.154, -1.363], [6.231, 8.308, 0.0], [6.231, 4.154, 0.0], [2.077, 0.0, 0.0], [2.077, 4.154, 0.0], [6.231, 6.231, 1.597], [6.231, 2.077, 1.597], [2.077, 6.231, 1.597], [2.077, 2.077, 1.597], [0.0, 6.231, 3.195], [8.308, 2.077, 3.195], [4.154, 6.231, 3.195], [4.154, 2.077, 3.195], [0.0, 0.0, 4.557], [8.308, 4.154, 4.557], [4.154, 0.0, 4.557], [4.154, 4.154, 4.557], [6.227, 8.296, 5.926], [6.226, 4.16, 5.94], [2.08, -0.012, 5.926], [2.082, 4.161, 5.94], [6.223, 6.232, 7.57], [2.082, 6.233, 7.57], [6.239, 2.066, 7.558], [2.067, 2.067, 7.558], [8.307, 6.746, 9.312], [4.152, 6.76, 9.305], [8.307, 0.974, 9.305], [4.153, 1.014, 9.317], [8.307, 4.047, 9.536], [4.152, 3.996, 9.55], [2.093, 5.42, 10.551], [6.212, 5.42, 10.551], [2.046, 2.461, 10.52], [6.258, 2.461, 10.52], [2.074, 8.048, 10.656], [6.231, 8.048, 10.656], [4.152, 1.15, 12.018], [4.152, 3.965, 12.048], [8.306, 3.972, 12.045], [8.306, 1.146, 12.032], [8.306, 6.658, 12.078], [4.152, 6.667, 12.077], [2.075, 8.15, 13.366], [6.229, 8.15, 13.366], [2.075, 2.524, 13.363], [6.228, 2.524, 13.363], [6.222, 5.209, 13.502], [2.082, 5.209, 13.501], [4.152, 6.674, 14.771], [8.306, 6.672, 14.767], [4.152, 3.851, 14.828], [8.306, 3.857, 14.823], [4.152, 1.043, 14.85], [8.306, 1.041, 14.852], [2.068, 2.485, 16.105], [6.235, 2.485, 16.105], [2.072, 5.186, 16.213], [6.232, 5.186, 16.213], [2.072, 7.884, 16.29], [6.231, 7.885, 16.292], [4.151, 1.034, 17.562], [8.306, 1.035, 17.563], [4.152, 6.525, 17.588], [8.306, 6.528, 17.589], [4.152, 3.715, 17.635], [8.305, 3.721, 17.637]]}}, {"contact_face": "(001)", "contact_strains_percent": [0.1, -2.7], "area_angstrom2": 69.0, "formula": "Al37As34Ga14In16Ti25", "electron_barrier_eV": -0.14, "hole_barrier_eV": 0.66, "interface_energy_J_per_m2": 0.83, "rough_electron_barriers_at_the_semiconductors_upper_and_lower_faces_from_the_field_in_its_middle_eV": [-0.2, -0.08], "k_mesh": [4, 4, 1], "largest_force_eV_per_angstrom": 0.041, "relaxation_settled": true, "thickest_mixed_layer_angstrom": 0.8, "contact_atoms": 62, "contact_atoms_over_3.6_angstrom_from_the_semiconductors": 39, "structure_from_the_learned_potential": {"lattice_angstrom": [[8.308, 0.0, 0.0], [0.0, 8.308, 0.0], [1.581, -0.878, 37.14]], "species": ["Al", "Al", "Al", "Al", "Al", "Al", "Al", "Al", "Al", "Al", "Ti", "Ti", "Ti", "As", "Ti", "Ti", "Ti", "As", "As", "As", "As", "In", "In", "In", "In", "As", "As", "As", "As", "Ga", "Ga", "Ga", "Ga", "As", "As", "As", "As", "In", "In", "In", "In", "As", "As", "As", "As", "Ga", "Ga", "Ga", "Ga", "As", "As", "As", "As", "In", "In", "In", "In", "As", "As", "As", "As", "Ga", "Ga", "Ga", "Ga", "As", "As", "As", "As", "In", "In", "In", "In", "Ti", "As", "Ga", "As", "Ga", "As", "As", "As", "Ti", "Ti", "Ti", "Ti", "Al", "Al", "Ti", "Ti", "Al", "Al", "Al", "Al", "Al", "Al", "Al", "Al", "Al", "Al", "Ti", "Ti", "Ti", "Al", "Al", "Al", "Ti", "Ti", "Ti", "Al", "Al", "Al", "Al", "Al", "Al", "Al", "Al", "Al", "Ti", "Ti", "Ti", "Al", "Al", "Al", "Ti", "Ti", "Ti"], "cartesian_positions_angstrom": [[5.364, 8.189, -15.486], [2.524, 2.686, -15.489], [2.465, 8.177, -15.458], [5.263, 5.392, -15.422], [5.415, 2.781, -15.418], [8.171, 8.252, -15.414], [2.589, 5.522, -15.406], [8.105, 5.429, -15.405], [8.098, 2.603, -15.402], [6.698, 6.78, -13.5], [6.578, 1.238, -13.482], [3.949, 7.137, -13.467], [3.657, 3.949, -13.474], [4.022, 1.44, -13.38], [7.129, 4.0, -13.302], [1.115, 6.654, -13.303], [1.376, 1.411, -13.295], [1.29, 4.035, -12.38], [5.274, 5.266, -12.076], [7.734, 8.176, -11.71], [2.609, 8.041, -11.56], [6.434, 2.373, -10.742], [1.933, 5.853, -10.222], [2.09, 2.164, -10.241], [6.264, 6.473, -9.954], [4.334, 2.164, -8.873], [8.254, 2.083, -8.719], [4.042, 6.26, -8.614], [0.026, 6.139, -8.472], [-0.006, 0.038, -7.28], [8.323, 4.035, -7.2], [4.113, 0.113, -7.359], [4.211, 4.139, -7.327], [6.195, 8.316, -5.959], [6.235, 4.137, -5.901], [2.072, 0.035, -5.936], [2.134, 4.136, -5.927], [6.231, 6.231, -4.323], [6.231, 2.077, -4.323], [2.077, 6.231, -4.323], [2.077, 2.077, -4.323], [0.0, 6.231, -2.726], [8.308, 2.077, -2.726], [4.154, 6.231, -2.726], [4.154, 2.077, -2.726], [0.0, 0.0, -1.363], [8.308, 4.154, -1.363], [4.154, 0.0, -1.363], [4.154, 4.154, -1.363], [6.231, 8.308, 0.0], [6.231, 4.154, 0.0], [2.077, 0.0, 0.0], [2.077, 4.154, 0.0], [6.231, 6.231, 1.597], [6.231, 2.077, 1.597], [2.077, 6.231, 1.597], [2.077, 2.077, 1.597], [0.0, 6.231, 3.195], [8.308, 2.077, 3.195], [4.154, 6.231, 3.195], [4.154, 2.077, 3.195], [0.0, 0.0, 4.557], [8.308, 4.154, 4.557], [4.154, 0.0, 4.557], [4.154, 4.154, 4.557], [6.209, 8.323, 5.836], [6.272, 4.267, 6.064], [2.054, -0.057, 5.955], [2.107, 4.127, 5.946], [5.974, 2.032, 7.381], [2.518, 2.029, 7.439], [5.491, 6.478, 7.508], [2.554, 6.185, 7.541], [6.715, 4.46, 9.188], [0.851, 5.192, 9.553], [4.222, 1.798, 9.59], [7.301, 6.956, 9.664], [6.975, 1.921, 9.833], [1.307, 1.682, 9.889], [4.286, 4.505, 9.883], [3.991, 7.47, 9.954], [2.66, 5.843, 11.558], [0.108, 3.326, 11.58], [5.594, 6.059, 11.622], [8.172, 0.31, 11.631], [2.781, 3.167, 11.646], [5.526, 0.44, 11.676], [2.782, 0.504, 11.716], [5.499, 3.087, 11.726], [8.278, 5.968, 11.829], [1.408, 7.385, 13.656], [1.397, 4.56, 13.662], [4.196, 4.628, 13.668], [1.312, 1.764, 13.672], [4.075, 7.281, 13.675], [6.87, 4.532, 13.671], [6.981, 1.861, 13.676], [4.142, 1.802, 13.68], [6.877, 7.357, 13.685], [5.453, 3.106, 15.67], [8.21, 0.341, 15.675], [2.672, 5.875, 15.682], [5.521, 0.418, 15.694], [8.291, 5.958, 15.667], [2.761, 3.188, 15.683], [2.832, 0.494, 15.669], [5.599, 6.036, 15.685], [0.074, 3.268, 15.686], [4.147, 1.808, 17.688], [6.914, 7.345, 17.691], [1.373, 4.571, 17.683], [1.411, 7.386, 17.689], [4.19, 4.615, 17.69], [6.958, 1.852, 17.694], [6.864, 4.53, 17.693], [1.329, 1.752, 17.689], [4.091, 7.298, 17.69], [5.456, 3.116, 19.722], [8.213, 0.343, 19.725], [2.669, 5.858, 19.692], [5.526, 0.43, 19.686], [8.299, 5.946, 19.699], [2.757, 3.183, 19.688], [2.837, 0.488, 19.696], [5.595, 6.05, 19.704], [0.081, 3.261, 19.687]]}, "structure_relaxed_in_r2scan": {"lattice_angstrom": [[8.308, 0.0, 0.0], [0.0, 8.308, 0.0], [1.57, -0.877, 37.163]], "species": ["Al", "Al", "Al", "Al", "Al", "Al", "Al", "Al", "Al", "Al", "Ti", "Ti", "Ti", "As", "Ti", "Ti", "Ti", "As", "As", "As", "As", "In", "In", "In", "In", "As", "As", "As", "As", "Ga", "Ga", "Ga", "Ga", "As", "As", "As", "As", "In", "In", "In", "In", "As", "As", "As", "As", "Ga", "Ga", "Ga", "Ga", "As", "As", "As", "As", "In", "In", "In", "In", "As", "As", "As", "As", "Ga", "Ga", "Ga", "Ga", "As", "As", "As", "As", "In", "In", "In", "In", "Ti", "As", "Ga", "As", "Ga", "As", "As", "As", "Ti", "Ti", "Ti", "Ti", "Al", "Al", "Ti", "Ti", "Al", "Al", "Al", "Al", "Al", "Al", "Al", "Al", "Al", "Al", "Ti", "Ti", "Ti", "Al", "Al", "Al", "Ti", "Ti", "Ti", "Al", "Al", "Al", "Al", "Al", "Al", "Al", "Al", "Al", "Ti", "Ti", "Ti", "Al", "Al", "Al", "Ti", "Ti", "Ti"], "cartesian_positions_angstrom": [[5.386, 8.198, -15.502], [2.52, 2.707, -15.48], [2.489, 8.187, -15.474], [5.3, 5.412, -15.441], [5.433, 2.796, -15.439], [8.196, 8.267, -15.43], [2.606, 5.533, -15.43], [8.14, 5.435, -15.417], [8.114, 2.611, -15.407], [6.728, 6.797, -13.504], [6.567, 1.25, -13.508], [3.998, 7.132, -13.476], [3.698, 3.977, -13.513], [4.035, 1.446, -13.389], [7.133, 4.05, -13.334], [1.133, 6.641, -13.312], [1.448, 1.417, -13.251], [1.317, 4.06, -12.431], [5.303, 5.263, -12.041], [7.789, 8.235, -11.746], [2.646, 7.933, -11.564], [6.37, 2.355, -10.737], [1.938, 5.74, -10.228], [2.044, 2.102, -10.293], [6.255, 6.548, -9.97], [4.288, 2.131, -8.869], [8.222, 2.1, -8.721], [4.038, 6.238, -8.599], [0.025, 6.174, -8.488], [-0.017, 0.061, -7.285], [8.303, 4.061, -7.218], [4.092, 0.095, -7.356], [4.203, 4.114, -7.33], [6.183, 8.314, -5.951], [6.224, 4.139, -5.893], [2.058, 0.033, -5.925], [2.118, 4.136, -5.929], [6.231, 6.231, -4.323], [6.231, 2.077, -4.323], [2.077, 6.231, -4.323], [2.077, 2.077, -4.323], [0.0, 6.231, -2.726], [8.308, 2.077, -2.726], [4.154, 6.231, -2.726], [4.154, 2.077, -2.726], [0.0, 0.0, -1.363], [8.308, 4.154, -1.363], [4.154, 0.0, -1.363], [4.154, 4.154, -1.363], [6.231, 8.308, 0.0], [6.231, 4.154, 0.0], [2.077, 0.0, 0.0], [2.077, 4.154, 0.0], [6.231, 6.231, 1.597], [6.231, 2.077, 1.597], [2.077, 6.231, 1.597], [2.077, 2.077, 1.597], [0.0, 6.231, 3.195], [8.308, 2.077, 3.195], [4.154, 6.231, 3.195], [4.154, 2.077, 3.195], [0.0, 0.0, 4.557], [8.308, 4.154, 4.557], [4.154, 0.0, 4.557], [4.154, 4.154, 4.557], [6.213, 8.283, 5.87], [6.266, 4.294, 6.033], [2.038, -0.064, 5.955], [2.08, 4.063, 5.902], [6.103, 2.054, 7.382], [2.539, 2.009, 7.484], [5.353, 6.447, 7.54], [2.537, 6.119, 7.464], [6.812, 4.563, 9.236], [0.969, 5.111, 9.602], [4.261, 1.815, 9.613], [7.342, 6.998, 9.697], [6.997, 1.947, 9.862], [1.323, 1.672, 9.928], [4.388, 4.555, 9.912], [4.03, 7.514, 10.02], [2.715, 5.855, 11.546], [0.149, 3.352, 11.606], [5.635, 6.086, 11.666], [8.19, 0.301, 11.638], [2.805, 3.207, 11.658], [5.55, 0.446, 11.71], [2.853, 0.578, 11.75], [5.479, 3.101, 11.764], [8.306, 5.971, 11.823], [1.444, 7.409, 13.638], [1.425, 4.585, 13.662], [4.218, 4.653, 13.689], [1.334, 1.785, 13.683], [4.096, 7.288, 13.697], [6.886, 4.541, 13.674], [7.004, 1.875, 13.674], [4.17, 1.826, 13.711], [6.907, 7.367, 13.691], [5.48, 3.122, 15.683], [8.224, 0.357, 15.674], [2.685, 5.895, 15.698], [5.538, 0.431, 15.708], [8.312, 5.976, 15.681], [2.782, 3.206, 15.709], [2.848, 0.51, 15.675], [5.624, 6.044, 15.7], [0.096, 3.288, 15.694], [4.163, 1.82, 17.7], [6.928, 7.362, 17.699], [1.388, 4.586, 17.689], [1.425, 7.402, 17.692], [4.206, 4.63, 17.701], [6.976, 1.864, 17.701], [6.882, 4.544, 17.701], [1.34, 1.766, 17.691], [4.106, 7.311, 17.696], [5.47, 3.131, 19.743], [8.225, 0.358, 19.733], [2.677, 5.875, 19.689], [5.536, 0.445, 19.705], [8.311, 5.959, 19.705], [2.771, 3.195, 19.676], [2.854, 0.506, 19.695], [5.61, 6.065, 19.711], [0.097, 3.275, 19.689]]}}, {"contact_face": "(010)", "contact_strains_percent": [6.1, 4.1], "area_angstrom2": 69.0, "formula": "Al40As36Ga16In16Ti25", "electron_barrier_eV": -0.47, "hole_barrier_eV": 0.99, "interface_energy_J_per_m2": 0.73, "rough_electron_barriers_at_the_semiconductors_upper_and_lower_faces_from_the_field_in_its_middle_eV": [-0.2, -0.73], "k_mesh": [4, 4, 1], "largest_force_eV_per_angstrom": 0.094, "relaxation_settled": true, "thickest_mixed_layer_angstrom": 0.2, "contact_atoms": 65, "contact_atoms_over_3.6_angstrom_from_the_semiconductors": 44, "structure_from_the_learned_potential": {"lattice_angstrom": [[8.308, 0.0, 0.0], [0.0, 8.308, 0.0], [-2.091, 4.139, 40.983]], "species": ["Ti", "Ti", "Ti", "Ti", "Al", "Al", "Al", "Al", "Al", "Al", "Al", "Al", "Ti", "Ti", "Ti", "Ti", "As", "As", "As", "As", "In", "In", "In", "In", "As", "As", "As", "As", "Ga", "Ga", "Ga", "Ga", "As", "As", "As", "As", "In", "In", "In", "In", "As", "As", "As", "As", "Ga", "Ga", "Ga", "Ga", "As", "As", "As", "As", "In", "In", "In", "In", "As", "As", "As", "As", "Ga", "Ga", "Ga", "Ga", "As", "As", "As", "As", "In", "In", "In", "In", "As", "As", "As", "As", "Ga", "Ga", "Ga", "Ga", "Ti", "As", "As", "As", "As", "Ti", "Ti", "Ti", "Ti", "Al", "Al", "Al", "Al", "Al", "Al", "Al", "Al", "Ti", "Ti", "Ti", "Ti", "Al", "Al", "Al", "Al", "Al", "Al", "Al", "Al", "Ti", "Ti", "Ti", "Ti", "Al", "Al", "Al", "Al", "Al", "Al", "Al", "Al", "Ti", "Ti", "Ti", "Ti", "Al", "Al", "Al", "Al", "Al", "Al", "Al", "Al"], "cartesian_positions_angstrom": [[0.02, 2.08, -15.605], [4.174, 2.08, -15.605], [4.174, 6.234, -15.605], [0.02, 6.234, -15.605], [6.249, 4.16, -15.535], [2.095, 4.16, -15.535], [2.095, 8.313, -15.535], [6.249, 8.313, -15.535], [4.172, 4.156, -13.71], [0.018, 4.156, -13.71], [4.172, 8.31, -13.71], [0.018, 8.31, -13.71], [6.248, 6.234, -13.592], [6.248, 2.08, -13.593], [2.094, 2.08, -13.593], [2.094, 6.234, -13.592], [6.252, 8.315, -11.982], [6.252, 4.161, -11.982], [2.098, 4.161, -11.982], [2.098, 8.315, -11.982], [6.237, 6.243, -10.238], [2.083, 6.243, -10.238], [2.083, 2.088, -10.238], [6.237, 2.088, -10.238], [8.314, 2.084, -8.689], [4.16, 6.238, -8.69], [8.314, 6.238, -8.69], [4.16, 2.084, -8.69], [0.004, 0.007, -7.283], [8.312, 4.161, -7.283], [4.158, 0.007, -7.283], [4.158, 4.161, -7.283], [6.235, 8.308, -5.95], [6.235, 4.154, -5.95], [2.081, 0.0, -5.95], [2.081, 4.154, -5.95], [6.231, 6.231, -4.323], [6.231, 2.077, -4.323], [2.077, 6.231, -4.323], [2.077, 2.077, -4.323], [0.0, 6.231, -2.726], [8.308, 2.077, -2.726], [4.154, 6.231, -2.726], [4.154, 2.077, -2.726], [0.0, 0.0, -1.363], [8.308, 4.154, -1.363], [4.154, 0.0, -1.363], [4.154, 4.154, -1.363], [6.231, 8.308, 0.0], [6.231, 4.154, 0.0], [2.077, 0.0, 0.0], [2.077, 4.154, 0.0], [6.231, 6.231, 1.597], [6.231, 2.077, 1.597], [2.077, 6.231, 1.597], [2.077, 2.077, 1.597], [0.0, 6.231, 3.195], [8.308, 2.077, 3.195], [4.154, 6.231, 3.195], [4.154, 2.077, 3.195], [0.0, 0.0, 4.557], [8.308, 4.154, 4.557], [4.154, 0.0, 4.557], [4.154, 4.154, 4.557], [6.234, 8.307, 5.94], [6.234, 4.144, 5.939], [2.074, -0.001, 5.94], [2.074, 4.145, 5.94], [6.295, 6.225, 7.514], [2.002, 6.227, 7.514], [6.252, 2.072, 7.536], [2.047, 2.072, 7.535], [4.149, 6.219, 9.065], [4.15, 2.064, 9.128], [8.304, 2.064, 9.169], [8.304, 6.219, 9.204], [4.158, 4.26, 10.46], [4.155, 8.181, 10.457], [-0.0, 4.115, 10.527], [8.308, 0.011, 10.528], [4.151, 2.068, 11.941], [2.091, 0.031, 12.037], [6.215, 0.03, 12.037], [2.089, 4.104, 12.038], [6.218, 4.099, 12.04], [6.237, 6.218, 13.693], [2.068, 6.219, 13.694], [2.039, 2.066, 13.767], [6.264, 2.063, 13.768], [8.308, 4.128, 13.937], [8.307, 8.305, 13.937], [4.153, 4.146, 13.957], [4.153, 8.291, 13.956], [6.235, 4.155, 15.708], [2.069, 4.156, 15.709], [2.07, 8.285, 15.708], [6.234, 8.284, 15.708], [4.155, 6.218, 15.774], [8.308, 6.219, 15.785], [4.156, 2.065, 15.802], [8.308, 2.064, 15.818], [8.31, 8.287, 17.672], [8.309, 4.152, 17.672], [4.155, 8.292, 17.67], [4.155, 4.146, 17.67], [6.227, 2.066, 17.665], [6.23, 6.22, 17.664], [2.084, 2.066, 17.665], [2.08, 6.221, 17.663], [8.311, 2.064, 19.492], [8.311, 6.218, 19.503], [4.157, 2.064, 19.501], [4.157, 6.218, 19.502], [6.232, 8.294, 19.695], [6.232, 4.145, 19.695], [2.08, 8.294, 19.695], [2.08, 4.146, 19.695], [8.31, 8.297, 21.467], [8.31, 4.142, 21.467], [4.156, 8.296, 21.469], [4.156, 4.143, 21.469], [6.236, 2.065, 21.658], [6.234, 6.22, 21.663], [2.078, 2.065, 21.658], [2.08, 6.22, 21.664], [6.235, 8.298, 23.492], [6.235, 4.142, 23.492], [2.081, 8.298, 23.492], [2.081, 4.142, 23.492], [4.158, 2.067, 23.497], [4.158, 6.221, 23.5], [8.312, 2.067, 23.498], [8.312, 6.221, 23.499]]}, "structure_relaxed_in_r2scan": {"lattice_angstrom": [[8.308, 0.0, 0.0], [0.0, 8.308, 0.0], [-2.092, 4.138, 41.027]], "species": ["Ti", "Ti", "Ti", "Ti", "Al", "Al", "Al", "Al", "Al", "Al", "Al", "Al", "Ti", "Ti", "Ti", "Ti", "As", "As", "As", "As", "In", "In", "In", "In", "As", "As", "As", "As", "Ga", "Ga", "Ga", "Ga", "As", "As", "As", "As", "In", "In", "In", "In", "As", "As", "As", "As", "Ga", "Ga", "Ga", "Ga", "As", "As", "As", "As", "In", "In", "In", "In", "As", "As", "As", "As", "Ga", "Ga", "Ga", "Ga", "As", "As", "As", "As", "In", "In", "In", "In", "As", "As", "As", "As", "Ga", "Ga", "Ga", "Ga", "Ti", "As", "As", "As", "As", "Ti", "Ti", "Ti", "Ti", "Al", "Al", "Al", "Al", "Al", "Al", "Al", "Al", "Ti", "Ti", "Ti", "Ti", "Al", "Al", "Al", "Al", "Al", "Al", "Al", "Al", "Ti", "Ti", "Ti", "Ti", "Al", "Al", "Al", "Al", "Al", "Al", "Al", "Al", "Ti", "Ti", "Ti", "Ti", "Al", "Al", "Al", "Al", "Al", "Al", "Al", "Al"], "cartesian_positions_angstrom": [[0.011, 2.081, -15.607], [4.176, 2.081, -15.607], [4.176, 6.235, -15.605], [0.011, 6.235, -15.605], [6.249, 4.159, -15.526], [2.094, 4.158, -15.524], [2.095, 8.312, -15.524], [6.249, 8.311, -15.526], [4.174, 4.158, -13.694], [0.018, 4.158, -13.694], [4.174, 8.312, -13.694], [0.018, 8.312, -13.694], [6.247, 6.236, -13.601], [6.247, 2.082, -13.603], [2.093, 2.081, -13.602], [2.093, 6.236, -13.602], [6.256, 8.316, -11.941], [6.256, 4.156, -11.941], [2.101, 4.159, -11.944], [2.101, 8.314, -11.943], [6.228, 6.236, -10.271], [2.074, 6.236, -10.268], [2.074, 2.082, -10.268], [6.228, 2.082, -10.265], [8.307, 2.08, -8.67], [4.153, 6.234, -8.673], [8.305, 6.234, -8.673], [4.151, 2.08, -8.67], [0.002, 0.002, -7.299], [8.31, 4.157, -7.299], [4.156, 0.002, -7.298], [4.156, 4.157, -7.299], [6.233, 8.309, -5.931], [6.233, 4.155, -5.931], [2.079, 0.0, -5.93], [2.079, 4.155, -5.931], [6.231, 6.231, -4.323], [6.231, 2.077, -4.323], [2.077, 6.231, -4.323], [2.077, 2.077, -4.323], [0.0, 6.231, -2.726], [8.308, 2.077, -2.726], [4.154, 6.231, -2.726], [4.154, 2.077, -2.726], [0.0, 0.0, -1.363], [8.308, 4.154, -1.363], [4.154, 0.0, -1.363], [4.154, 4.154, -1.363], [6.231, 8.308, 0.0], [6.231, 4.154, 0.0], [2.077, 0.0, 0.0], [2.077, 4.154, 0.0], [6.231, 6.231, 1.597], [6.231, 2.077, 1.597], [2.077, 6.231, 1.597], [2.077, 2.077, 1.597], [0.0, 6.231, 3.195], [8.308, 2.077, 3.195], [4.154, 6.231, 3.195], [4.154, 2.077, 3.195], [0.0, 0.0, 4.557], [8.308, 4.154, 4.557], [4.154, 0.0, 4.557], [4.154, 4.154, 4.557], [6.232, 8.309, 5.91], [6.232, 4.146, 5.91], [2.076, 0.0, 5.91], [2.076, 4.146, 5.91], [6.297, 6.227, 7.505], [2.007, 6.227, 7.505], [6.257, 2.073, 7.52], [2.048, 2.073, 7.52], [4.152, 6.223, 9.038], [4.152, 2.068, 9.062], [8.307, 2.068, 9.122], [8.306, 6.222, 9.166], [4.154, 4.24, 10.422], [4.154, 8.204, 10.423], [-0.0, 4.116, 10.518], [8.308, 0.018, 10.518], [4.154, 2.067, 11.9], [2.078, 0.036, 12.056], [6.23, 0.036, 12.056], [2.079, 4.099, 12.056], [6.229, 4.097, 12.056], [6.263, 6.22, 13.718], [2.045, 6.22, 13.718], [2.054, 2.066, 13.791], [6.254, 2.066, 13.791], [8.309, 4.133, 13.972], [8.309, 8.306, 13.973], [4.154, 4.166, 13.988], [4.154, 8.274, 13.988], [6.238, 4.163, 15.732], [2.072, 4.163, 15.732], [2.072, 8.276, 15.732], [6.237, 8.276, 15.732], [4.156, 6.22, 15.812], [8.309, 6.22, 15.823], [4.155, 2.066, 15.829], [8.309, 2.066, 15.837], [8.31, 8.293, 17.695], [8.31, 4.146, 17.695], [4.155, 8.293, 17.694], [4.156, 4.146, 17.694], [6.219, 2.066, 17.692], [6.23, 6.22, 17.692], [2.092, 2.066, 17.692], [2.081, 6.22, 17.691], [8.31, 2.066, 19.518], [8.31, 6.22, 19.522], [4.156, 2.066, 19.524], [4.156, 6.22, 19.522], [6.232, 8.296, 19.71], [6.232, 4.144, 19.71], [2.08, 8.296, 19.71], [2.08, 4.144, 19.709], [8.311, 8.296, 21.512], [8.311, 4.144, 21.512], [4.157, 8.298, 21.51], [4.157, 4.142, 21.51], [6.244, 2.066, 21.696], [6.239, 6.22, 21.7], [2.069, 2.066, 21.696], [2.074, 6.22, 21.7], [6.235, 8.297, 23.525], [6.235, 4.142, 23.525], [2.078, 8.297, 23.525], [2.078, 4.142, 23.525], [4.157, 2.065, 23.521], [4.157, 6.22, 23.522], [8.311, 2.065, 23.533], [8.311, 6.219, 23.533]]}}], "notes_on_the_results": {"notes": ["in cells 1, 2 and 3 the two interfaces together are rich in the semiconductor's anions, as the search could choose among a face's endings and add atoms; a real contact with fewer to draw on could have another barrier", "at electron barriers under 0.17 eV the Fermi level is inside r²SCAN's own conduction band, whose electrons may hold the barrier up", "the search could add or remove atoms at the chemical potentials given, as if from a reservoir, and the interface energy includes what that gained; had the two crystals been their only source, with pure elements left over or the alloy's proportions shifted, the same cells would give 1.31 J/m², or less if those elements reacted in turn", "along (001) this ordered alloy is a stack of pure planes, and the search tried only three of each face's four endings, so which parent compound's layer meets the contact, and a surplus of up to a plane, may come from that limit or from only a slight preference", "the calculated gap is 0.2 to 0.4 eV narrower than the measured one"]}, "run_times": ["structure search with the learned potential PET-MAD, 7 runs (117 to 155 atoms): 397 to 892 s each on 16 vCPUs (AMD EPYC, Intel Xeon).", "r²SCAN relaxation in our DFT code, 3 runs (117 to 133 atoms): 101 to 208 s each on 16 vCPUs (AMD EPYC, Intel Xeon).", "r²SCAN single point in our DFT code (117 atoms): 414 s on 16 vCPUs (AMD EPYC).", "r²SCAN single point in our DFT code, 2 runs (126 to 133 atoms): 175 to 214 s each on 16 vCPUs (AMD EPYC, Intel Xeon)."]}